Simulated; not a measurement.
{"formula": "Sr2GaSbO6", "space_group": "I4/m", "property": "point defect", "of": {"defect": "Sr vacancy"}, "method": {"name": "HSE06 supercell at one k-point, with the atoms held where r²SCAN left them after a search in PBEsol, and corrected for its size", "program": "VASP 6.6.1, with our DFT code for the band gap and the permittivities, and pydefect 0.10.1 for the correction", "known_error": "This sort of defect wasn't checked systematically, but donors' levels deeper than 0.1 eV were 0.3 eV from measured ones on average, and anion vacancies' 0.5 eV; it binds localised holes less deeply than our study in r²SCAN, by up to 2 eV in the widest gaps."}, "notes": ["Charges from +2 to −2 were calculated, in a supercell of 60 atoms whose images lie 9.6 Å apart. There, at one mean-value k-point, away from Γ, VASP relaxed 65 defect structures with PBEsol, and then, with r²SCAN, the best at each charge that the defect held. A relaxation stops, often at its first step in the second functional, once it is predicted to gain under 4 meV more in the first or 8 meV in the second, and that gain is counted. One that runs out of steps may have up to 50 meV left. The size correction (after Kumagai and Oba) uses a static permittivity of 17.3 to 17.6 by axis.", "At a charge of 0 or above, the vacancy's holes can bond the anions around it in many ways. So further starting structures brought those anions together, or moved one towards the empty site. The most promising new structures, if any, were also relaxed in r²SCAN, and count where it finds them clearly lower. A still lower one isn't ruled out.", "Only the nearest neighbours are listed, so longer bonds may be left out.", "The remaining notes are on the crystal's structure and ground state.", "The gap in r²SCAN is typically 20 to 30% too narrow, by our tests."], "caution": "Some of these results are doubtful; see the notes after them.", "values": {"host_band_gap_eV": 3.23, "stable_charges": [2, -1, -2], "transition_levels": [{"charges": "+2/-1", "above_valence_band_eV": 0.53, "below_conduction_band_eV": 2.7}, {"charges": "-1/-2", "above_valence_band_eV": 0.67, "below_conduction_band_eV": 2.57}]}, "structure": {"cell": {"a": 5.535, "c": 7.961}, "sites": [["Sr", "4d", 0, 0.5, 0.25], ["Ga", "2a", 0, 0, 0], ["Sb", "2b", 0, 0, 0.5], ["O", "4e", 0, 0, 0.2513], ["O", "8h", 0.2151, 0.2847, 0]], "relaxed_in": "r²SCAN", "starting_structure": "a calculated one from the Materials Project"}, "ground_state": {"method": "r²SCAN", "program": "our DFT code", "energy_above_hull_meV_per_atom": 0, "magnetic_order": "none"}, "notes_on_the_results": {"notes": ["VASP then ran HSE06 on five of the defect's structures and on the perfect cell, with the atoms held. Those are the states that were stable in r²SCAN or might become so, and the hybrid hasn't tested any other charge. The valence-band top is the perfect cell's highest level, moved by r²SCAN's step from its k-point to the true top, and the gap of 3.2 eV is HSE06's by our DFT code. These values leave out spin–orbit coupling, which hardly changes the ground state's gap.", "As the Fermi level rises through the gap, the defect's charge goes from +2 to −1, then −2. (+2/−1) lies 0.53 eV above the valence-band top and 2.70 eV below the conduction-band bottom. It takes more than one electron at once (negative U), and there the charge +1 lies 1.63 eV higher and 0 lies 0.13 eV higher. (−1/−2) lies 0.67 eV above the valence-band top and 2.57 eV below the conduction-band bottom.", "Counting from the valence-band top, the study from r²SCAN's energies, in the same gap, has (+2/−1) unsettled at 0.34 eV; (−1/−2) at 1.03 eV. That study's energy at a charge of −1 isn't plain r²SCAN's, whose self-interaction tends to spread a carrier. The trapped hole's energy is taken from its orbital, as calculated in the same structure without that carrier. Not all of that study's levels are settled.", "At a charge of −2, its 12 nearest O (at first 2.61 to 2.99 Å away) move about 0.1 Å outwards. At a charge of −1, with one unpaired electron and 69% of the atoms' spin on one O, its 12 nearest O (at first 2.61 to 2.99 Å away) move about 0.1 Å outwards. At a charge of +2, one O atom nearby moves 2.3 Å towards the site, and then has 2 O at 1.43 to 1.47 Å.", "At a charge of +2, HSE06 leaves a force of 1.1 eV/Å, net of any in the perfect cell, on an atom, so that state might gain up to some tenths of an eV by relaxing. With self-interaction taken out, the study in r²SCAN traps a hole 1.03 eV from the valence-band top, at a charge of −1. Methods can differ by half an eV or more on such a carrier, even on one structure.", "HSE06 often makes so wide a gap too narrow, by a few tenths of an eV or, in the widest, by over 2 eV, so levels may lie further from one edge or both than is given, and one just inside the true gap may be missed."]}, "run_times": {"this_property": ["Our DFT code, HSE06 single point with band energies (10 atoms, 4×4×4 k-mesh, bands at 2 k-points): 12 s on 16 vCPUs (AMD EPYC).", "Our DFT code, r²SCAN single point with band energies (10 atoms, 6×6×6 k-mesh, bands at 4 k-points): 12 s on 4 vCPUs (Intel Xeon Platinum 8259CL).", "Our DFT code, r²SCAN DFPT Γ-point phonons, permittivity and Born charges with their ground state (10 atoms, 5×5×5 k-mesh, further k-points of its own for the field's response): 45 s on 4 vCPUs (AMD EPYC 9R45).", "pydefect, finite-size charge corrections, 44 runs: 2 to 5 s each on 4 vCPUs (AMD EPYC), summing to 1.9 min.", "Its runs, timed or not, include those on the perfect crystal, and the semilocal search for the defect's structures."]}}